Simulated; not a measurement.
{"title": "Electromigration barriers: the Mo vacancy on Mo(111)", "crystal": {"formula": "Mo", "structure": "bcc", "space group": "Im-3m (229)", "r²SCAN conventional cell's edges in Å, and its angles": [3.151, 3.151, 3.151, 90.0, 90.0, 90.0]}, "face": "An ideal cut, bare and relaxed, with no search for a reconstruction.", "method": "Plane-wave PAW DFT, in a periodic slab of 99 atoms, 8.8 Å thick, with its lowest layers held, about 15 Å of vacuum and a dipole correction, at the perfect crystal's lattice at 0 K, with no spin–orbit coupling or zero-point energy. The learned potential PET-MAD proposed the starting structures, and gives none of the values. Structures and vibrations are r²SCAN's, without spin, with 0.25 eV of Gaussian smearing and k-points about 0.24 Å⁻¹ apart. Energies are single points on an interpolated mesh that is twice as fine, extrapolated from 0.15 eV of smearing to none, each with a search for lower electronic and magnetic states at 0.27 Å⁻¹. PBEsol and RPBE take those structures, scaled to their own volumes of the crystal. The smooth cutoff's middle is 450 eV in r²SCAN and 360 eV in the others.", "lab_check": "This method missed its lab check. The main method differed from 11 measured barriers of a metal's own adatom, on faces of Al, Cu, Ir, Rh and W, by 22% on average (9 too high), and gave no value for 1 more. Our limit for passing is 20%. Vacancies, formation energies and compounds' faces are unchecked.", "our_tests": "In r²SCAN, on pure metals, larger slabs moved 47 defects' easiest barriers on average by 5% of their mean size (0.29 eV at most, and 8 by over 10%), their formation energies by 10% (0.22 eV, and 22), and 39 activation energies by 4% (0.28 eV, and 7). Denser k-points moved barriers and activation energies by under 1% on average, and δD's prefactor by up to twofold. Compounds' faces weren't tested so. A search can miss a lower form or route. ", "about": "As this defect travels it carries 1 Mo atom the other way. A migration barrier is the highest saddle of the lowest route found on which the defect advances without end, over the lowest form that has the same atoms, which needn't lie on that route. How much it carries depends on its number too, so the activation energy adds its formation energy, with atoms taken from or given to the bulk. δD is its number per area in equilibrium, with its vibrations' entropy, times its diffusion coefficient and an atom's volume, on a terrace with no steps or thermal expansion. Neither δD nor the activation energy is given where it forms for under 0.15 eV in this slab, since a face with so cheap a defect wouldn't stay as it was cut. Rates are from classical harmonic transition-state theory, with the forms in equilibrium with each other, and are poor for barriers under about 0.15 eV. All methods use r²SCAN's vibrations of all the free atoms, in which any mode under 0.8 THz counts as that, but for a saddle's unstable one. Diffusion is that of a walk on the listed hops. A hop with no prefactor of its own takes that of r²SCAN's limiting one, and a form with no vibrations of its own takes the entropy of r²SCAN's lowest. The walk's count of parallel paths can be threefold off. The temperatures stand for a working chip, an accelerated test and the hottest step in making its wiring, at zero pressure. The current's force isn't calculated here. Lengths are in Å, volumes in Å³, charges in e and moments in μB. Bader charges are rough, and are left out where the program found their basins unstable.", "search": {"about": "The potential tried hops of near atoms into an empty site, and of two in a chain where one alone fell back. The defect had to stay within about 5 Å across, with at most three further misplaced atoms or empty sites, and no deeper than 1.6 Å. It sought no saddle over 7 eV. r²SCAN screened the likely hops by single points, and refined the lowest routes by climbing-image elastic bands.", "on the potential": {"forms": 6, "elastic bands": 18}, "in r²SCAN": {"single points": 7, "relaxations": 2, "elastic bands": 1}}, "formation energy of its lowest form, eV": {"r²SCAN": 0.66, "PBEsol": 0.65, "RPBE": 0.59, "spread": "0.08 eV, or 12% of their mean size"}, "supercell": [[13.3676, 0.0, 0.0], [6.6838, 11.5767, 0.0], [0.0, 0.0, 24.0]], "top layers of the clean face, in r²SCAN": {"Mo": {"mean Bader charge": -0.04}}, "forms, with energies over each method's lowest": [{"form": 1, "energy, eV": {"r²SCAN": 0.0, "PBEsol": 0.0, "RPBE": 0.0}, "in r²SCAN": {"parts": [{"part": "Mo vacancy", "site's depth under the top": 0.0, "neighbours": {"Mo": "1 at 2.32, 3 at 2.72, 3 at 2.98"}, "neighbours in the perfect cell": {"Mo": "1 at 2.46, 3 at 2.67, 3 at 2.94"}}], "structure": {"elements, in order": "Mo98", "positions": [[2.2279, 1.2863, 6.5], [0.0, 0.0, 7.4096], [4.4559, 2.5726, 8.3191], [2.2279, 1.2863, 9.2287], [0.0, 0.0, 10.1382], [4.4559, 5.1452, 6.5], [2.2279, 3.8589, 7.4096], [6.6838, 6.4315, 8.3191], [4.4559, 5.1452, 9.2287], [2.2279, 3.8589, 10.1382], [6.6838, 9.0041, 6.5], [4.4559, 7.7178, 7.4096], [8.9117, 10.2904, 8.3191], [6.6838, 9.0041, 9.2287], [4.4559, 7.7178, 10.1382], [6.6838, 1.2863, 6.5], [4.4559, 0.0, 7.4096], [8.9117, 2.5726, 8.3191], [6.6838, 1.2863, 9.2287], [4.4559, 0.0, 10.1382], [8.9117, 5.1452, 6.5], [6.6838, 3.8589, 7.4096], [11.1397, 6.4315, 8.3191], [8.9117, 5.1452, 9.2287], [6.6838, 3.8589, 10.1382], [11.1397, 9.0041, 6.5], [8.9117, 7.7178, 7.4096], [13.3676, 10.2904, 8.3191], [11.1397, 9.0041, 9.2287], [8.9117, 7.7178, 10.1382], [11.1397, 1.2863, 6.5], [8.9117, 0.0, 7.4096], [13.3676, 2.5726, 8.3191], [11.1397, 1.2863, 9.2287], [8.9117, 0.0, 10.1382], [13.3676, 5.1452, 6.5], [11.1397, 3.8589, 7.4096], [15.5955, 6.4315, 8.3191], [13.3676, 5.1452, 9.2287], [11.1397, 3.8589, 10.1382], [15.5955, 9.0041, 6.5], [13.3676, 7.7178, 7.4096], [17.8235, 10.2904, 8.3191], [15.5955, 9.0041, 9.2287], [13.3676, 7.7178, 10.1382], [4.4521, 2.5703, 11.0543], [2.2278, 1.2862, 12.0091], [0.0001, 0.0, 13.0287], [4.4323, 2.559, 13.8806], [2.2622, 1.3059, 14.5892], [6.6838, 6.4359, 11.0542], [4.4631, 5.1409, 12.0003], [2.222, 3.8655, 12.8875], [6.6838, 6.4588, 13.8806], [4.4644, 5.1402, 14.616], [2.2117, 3.8876, 15.34], [8.9007, 10.2968, 11.0683], [6.6838, 9.0043, 12.0091], [4.4471, 7.7197, 12.8875], [8.91, 10.2914, 13.8359], [6.684, 8.9648, 14.5893], [4.4227, 7.7174, 15.34], [8.9155, 2.5704, 11.0542], [6.6836, 1.2947, 12.0006], [4.4585, -0.0086, 12.8877], [8.9353, 2.5589, 13.8805], [6.6838, 1.2961, 14.6165], [4.4731, -0.0285, 15.3402], [11.1426, 6.4332, 11.049], [8.9044, 5.1411, 12.0004], [6.6838, 3.8589, 12.8959], [11.1485, 6.4366, 13.911], [8.9032, 5.1402, 14.6162], [6.6838, 3.8589, 15.3408], [13.3676, 10.287, 11.0491], [11.1443, 9.0014, 11.992], [8.9204, 7.7198, 12.8875], [13.3675, 10.2801, 13.9109], [11.1312, 9.0091, 14.6191], [8.945, 7.7172, 15.3403], [13.3676, 2.5597, 11.0684], [11.1399, 1.2862, 12.009], [8.9091, -0.0084, 12.8875], [13.3676, 2.5704, 13.8359], [11.1057, 1.3058, 14.5892], [8.8948, -0.0286, 15.3401], [15.5925, 6.4333, 11.0489], [13.3675, 5.1503, 11.992], [11.1455, 3.8654, 12.8876], [15.5865, 6.4365, 13.911], [13.3676, 5.1354, 14.6189], [11.1558, 3.8877, 15.3402], [17.8347, 10.2968, 11.0684], [15.591, 9.0016, 11.992], [13.3676, 7.7177, 12.8907], [17.8253, 10.2915, 13.8359], [15.604, 9.0088, 14.6189], [13.3676, 7.7177, 15.3541]]}}}, {"form": 2, "energy, eV": {"r²SCAN": 1.05, "PBEsol": 1.12, "RPBE": 0.97}, "in r²SCAN": {"parts": [{"part": "Mo vacancy", "site's depth under the top": 0.7}]}}], "hops, with energies likewise": [{"hop": 1, "from form": 1, "to form": 2, "moves": ["Mo goes 2.5 Å, from Mo's site to Mo's site"], "saddle, eV": {"r²SCAN": 1.54, "PBEsol": 1.54, "RPBE": 1.4}, "r²SCAN Vineyard prefactor from form 1, THz": 54.0}], "directions": {"in any direction": {"the hops in one period of r²SCAN's route, each in some orientation and sense": [1, 1], "limiting hop": {"r²SCAN": 1, "PBEsol": 1, "RPBE": 1}, "migration barrier, eV": {"r²SCAN": 1.54, "PBEsol": 1.54, "RPBE": 1.4, "spread": "0.14 eV, or 9% of their mean size"}, "activation energy, with its formation, eV": {"r²SCAN": 2.21, "PBEsol": 2.19, "RPBE": 1.99, "spread": "0.22 eV, or 10% of their mean size"}, "rates": {"r²SCAN unstable mode, i THz": 1.4, "r²SCAN Vineyard prefactor from form 1, in the fixed cell, THz": 54.0, "log10 of the passages over one such saddle each way, per second, over the number of defects in the lowest form": {"100 °C": {"r²SCAN": -7.1, "PBEsol": -7.1, "RPBE": -5.2, "spread": 1.9}, "300 °C": {"r²SCAN": 0.1, "PBEsol": 0.2, "RPBE": 1.4, "spread": 1.3}, "400 °C": {"r²SCAN": 2.2, "PBEsol": 2.2, "RPBE": 3.2, "spread": 1.0}}}, "log10 of the defect's own diffusion coefficient at 300 °C, in cm²/s": {"r²SCAN": -14.9, "PBEsol": -14.8, "RPBE": -13.6}, "log10 of δD, in cm³/s": {"100 °C": {"r²SCAN": -38.6, "PBEsol": -38.3, "RPBE": -35.6, "spread": 3.0}, "300 °C": {"r²SCAN": -28.2, "PBEsol": -28.0, "RPBE": -26.3, "spread": 1.9}, "400 °C": {"r²SCAN": -25.3, "PBEsol": -25.1, "RPBE": -23.7, "spread": 1.6}}, "limiting saddle, in r²SCAN": {"moving atoms": [{"element": "Mo", "off the straight line": 0.01, "neighbours": {"Mo": "1 at 2.43, 2 at 2.51"}, "Bader charge": -0.07}], "structure": {"elements, in order": "Mo98", "positions": [[2.2279, 1.2863, 6.5], [0.0, 0.0, 7.4096], [4.4559, 2.5726, 8.3191], [2.2279, 1.2863, 9.2287], [0.0, 0.0, 10.1382], [4.4559, 5.1452, 6.5], [2.2279, 3.8589, 7.4096], [6.6838, 6.4315, 8.3191], [4.4559, 5.1452, 9.2287], [2.2279, 3.8589, 10.1382], [6.6838, 9.0041, 6.5], [4.4559, 7.7178, 7.4096], [8.9117, 10.2904, 8.3191], [6.6838, 9.0041, 9.2287], [4.4559, 7.7178, 10.1382], [6.6838, 1.2863, 6.5], [4.4559, 0.0, 7.4096], [8.9117, 2.5726, 8.3191], [6.6838, 1.2863, 9.2287], [4.4559, 0.0, 10.1382], [8.9117, 5.1452, 6.5], [6.6838, 3.8589, 7.4096], [11.1397, 6.4315, 8.3191], [8.9117, 5.1452, 9.2287], [6.6838, 3.8589, 10.1382], [11.1397, 9.0041, 6.5], [8.9117, 7.7178, 7.4096], [13.3676, 10.2904, 8.3191], [11.1397, 9.0041, 9.2287], [8.9117, 7.7178, 10.1382], [11.1397, 1.2863, 6.5], [8.9117, 0.0, 7.4096], [13.3676, 2.5726, 8.3191], [11.1397, 1.2863, 9.2287], [8.9117, 0.0, 10.1382], [13.3676, 5.1452, 6.5], [11.1397, 3.8589, 7.4096], [15.5955, 6.4315, 8.3191], [13.3676, 5.1452, 9.2287], [11.1397, 3.8589, 10.1382], [15.5955, 9.0041, 6.5], [13.3676, 7.7178, 7.4096], [17.8235, 10.2904, 8.3191], [15.5955, 9.0041, 9.2287], [13.3676, 7.7178, 10.1382], [4.4374, 2.562, 11.0671], [2.2297, 1.2873, 12.0443], [-0.0269, -0.0156, 12.8679], [4.3493, 2.5112, 14.0037], [1.0907, 0.6297, 14.9294], [6.6807, 6.4313, 11.0555], [4.4696, 5.1416, 12.0015], [2.2311, 3.8719, 12.8283], [6.6776, 6.4512, 13.8983], [4.4499, 5.1498, 14.6202], [2.2822, 3.6722, 15.2275], [8.9062, 10.2968, 11.0516], [6.6988, 8.9856, 12.0039], [4.4552, 7.73, 12.8972], [8.96, 10.2758, 13.8563], [6.697, 8.999, 14.6131], [4.4494, 7.7479, 15.3532], [8.91, 2.57, 11.0555], [6.6875, 1.3, 12.0015], [4.4688, -0.0038, 12.8283], [8.9257, 2.5574, 13.8982], [6.6848, 1.2788, 14.6202], [4.3212, 0.1401, 15.2275], [11.1488, 6.4368, 11.0554], [8.9065, 5.1421, 12.0108], [6.6704, 3.8512, 12.8883], [11.145, 6.4345, 13.9204], [8.8953, 5.1358, 14.6212], [6.6248, 3.8248, 15.3215], [13.3773, 10.2871, 11.0542], [11.1512, 8.9905, 12.003], [8.923, 7.7011, 12.8873], [13.3634, 10.3079, 13.9151], [11.1712, 9.0136, 14.6371], [8.931, 7.7302, 15.3325], [13.3704, 2.5646, 11.0515], [11.1311, 1.3085, 12.0039], [8.922, -0.0067, 12.8972], [13.379, 2.6219, 13.8562], [11.142, 1.3005, 14.6131], [8.9345, -0.0208, 15.3532], [15.5975, 6.4415, 11.0542], [13.3616, 5.1619, 12.003], [11.1308, 3.877, 12.8872], [15.6085, 6.4192, 13.9151], [13.3917, 5.1677, 14.637], [11.1599, 3.8692, 15.3325], [17.8205, 10.2887, 11.0465], [15.5978, 9.0054, 11.9932], [13.3829, 7.7266, 12.906], [17.8474, 10.3042, 13.8501], [15.6136, 9.0146, 14.6154], [13.3861, 7.7284, 15.363]]}}}}, "repeated in a thicker slab of 135 sites, with no vibrations": {"formation energy, eV": {"r²SCAN": 0.47, "PBEsol": 0.46, "RPBE": 0.4}, "migration barrier, eV": {"in any direction": {"r²SCAN": 1.63, "PBEsol": 1.63, "RPBE": 1.5}}, "notes": ["The search found other magnetic states, lower by up to 0.03 eV in r²SCAN. Their energies are used, but their structures weren't relaxed again. r²SCAN tends to overstate metals' magnetism."]}, "for reference, copper's vacancy on (111), calculated alike": {"migration barrier, eV": {"r²SCAN": 0.74, "PBEsol": 0.75, "RPBE": 0.63}, "activation energy, with its formation, eV": {"r²SCAN": 1.61, "PBEsol": 1.68, "RPBE": 1.35}}, "run_times": ["r²SCAN relaxation of the crystal, and its stresses in each functional, in the DFT code (1 atoms): 15 s on 16 vCPUs (AMD EPYC).", "r²SCAN relaxation of the clean face in the DFT code, 2 runs (11 to 15 atoms): 16 to 24 s each on 16 vCPUs (AMD EPYC).", "r²SCAN relaxation, 3 runs (99 to 134 atoms): 24 to 333 s each on 16 vCPUs (AMD EPYC, Intel Xeon, Intel Xeon 6975P-C).", "r²SCAN single point, with a search for lower electronic states, in the DFT code (99 atoms): 2,609 s on 16 vCPUs (Intel Xeon Platinum 8375C).", "PBEsol single point, with a search for lower electronic states, in the DFT code, 10 runs (98 to 135 atoms): 17 to 28 s each on one H100.", "RPBE single point, with a search for lower electronic states, in the DFT code, 10 runs (98 to 135 atoms): 19 to 28 s each on one H100.", "r²SCAN vibrations in the DFT code (99 atoms): 396 s on 16 vCPUs (AMD EPYC).", "search for forms and paths on a learned potential, 2 runs (98 to 134 atoms): 286 to 447 s each on 16 vCPUs (AMD EPYC, Intel Xeon).", "r²SCAN single points on proposed structures in the DFT code, 2 runs (98 atoms): 181 to 400 s each on 16 vCPUs (Intel Xeon, Intel Xeon 6975P-C).", "r²SCAN relaxation, 4 runs (98 to 135 atoms): 10 to 16 s each on one H100.", "r²SCAN climbing-image elastic band in the DFT code, 3 runs (98 to 134 atoms): 45 to 88 s each on one H100.", "r²SCAN single point, with a search for lower electronic states, in the DFT code, 9 runs (98 to 135 atoms): 65 to 133 s each on one H100.", "r²SCAN vibrations, for some of the atoms, in the DFT code, 5 runs (98 atoms): 3,158 to 11,528 s each on 16 vCPUs (Intel Xeon, Intel Xeon 6975P-C, Intel Xeon Platinum 8375C).", "r²SCAN single points on proposed structures in the DFT code, 2 runs (134 atoms): 12 to 31 s each on one H100."]}